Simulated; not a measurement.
{"title": "A matched pair for the selective deposition of Mo: MoO₂Cl₂, with BuSH as the inhibitor, on Mo(110) and on H-terminated SiC", "precursor": "MoO₂Cl₂ [dichlorodioxomolybdenum]", "inhibitor": "BuSH [butanethiol]", "co-reactant": "H₂ [hydrogen]", "series": ["Selective deposition: MoO₂Cl₂ [dichlorodioxomolybdenum], after BuSH [butanethiol], on two surfaces. The first is bare Mo(110), and the second is each member in turn"], "method": "Plane-wave PAW DFT, on periodic slabs. Learned potentials quenched any glass and proposed the poses and paths, and r²SCAN+rVV10 refined the lowest, so it gives the structures, bond lengths and charges. The other functionals' energies are single points on those structures, with hybrids only where the slab has a gap. A lower pose or path may exist, and only a few sorts of first reaction were searched. On a layer those were up to three sorts at what is left of the surface, and one attack on the inhibitor.", "known_errors": "Such calculations failed our test of whether they predict a measured selectivity. A kinetic rule, which we fixed beforehand, turned their energies into a call of growth on one surface, on the other, or with no selectivity. It was right for 22 of 50 published cases (44%), where always saying “no selectivity” is right for 25. Of the 25 selective cases it got 6 and had 3 backwards, and it called 9 of the other 25 selective. Where all the functionals agreed it was right for 19 of 38. On 24 further cases it got 11, as does that same guess. This tests the slabs, the energies and that rule together, and says nothing of any one energy's accuracy. The simpler comparisons of rates that are given here weren't tested themselves, and neither they nor the methods' agreement should be read as a forecast of whether or where a film grows. Each surface is one small, ideal patch, which is taken to stay as it is. A rate is that of the most reactive site that was found, however scarce, so a face with few such sites can seem as reactive as one with many. Steps, grain boundaries, dirt, later reactions, the precursor's decomposition in the gas and the growth of nuclei are left out, so a ratio of first steps' rates isn't a film's selectivity. This method's transition states missed our check against measurements: r²SCAN+rVV10 put 18 of 19, mostly of small molecules on silicon and metals, lower against the gas than experiments do, and was off by 0.38 eV on average (76% of their mean size, or 3.7 decades in a rate at 250 °C), and rev-vdW-DF2 by 0.30 eV (59%). A second check judged r²SCAN+rVV10's mean errors by pass marks that we fixed beforehand. Its measurements are mostly of small molecules, and its desorptions mostly of weakly bound ones, near 200 K. The 55 free-energy barriers to desorption from metals were 22% off, mostly too high, which passes, but is no better than guessing one value for all (rev-vdW-DF2 was 30% off, mostly too low, and misses). Without Au and Ag r²SCAN+rVV10's error is 32%, which would miss. The 31 on bare oxides and graphite were 18% off, which passes (rev-vdW-DF2 was 29% off, and misses). The 20 prefactors of desorption were 1.5 decades off, mostly too high, which only just passes, but is no better than guessing one value for all. The 16 free-energy barriers to a first reaction on metals were 26% off, mostly too low, which misses (rev-vdW-DF2 was 26% off, mostly too low, and misses). The 14 free-energy barriers to a layer's decomposition on metals were 51% off, mostly too high, which misses, and is no better than guessing one value for all (rev-vdW-DF2 was 50% off, and misses). The worst was four times too high, in a perfect layer that left its fragments no free site, and 3 more layers gave no value. The 10 chances that a precursor reacts at a collision were 4.2 decades off, too high in 8, which misses, and is no better than guessing one value for all (rev-vdW-DF2 was 4.0 decades off, too high in 8, and misses). About half of those references are our estimates from the dose that saturates a face, whereas the calculation is for its best site. The 12 chances that H₂ or CH₄ reacts at a collision with a metal were 1.6 decades off, too high in 12, which passes (rev-vdW-DF2 was 1.0 decades off, too high in 10, and passes). The 43 full layers' densities were 27% off, which misses. On metals the outcome was right for 42 of 43 molecules that react on heating, and 18 of 27 that leave whole, which misses. Another 5 of its slowest cases hadn't ended. No rate was checked for a precursor of Mo, Ru or Hf, on a native oxide, or for any precursor on a layer.", "definitions": "Energies are electronic ones, in eV, with no zero-point term. A binding energy, a top and a reaction energy count from the surface and the molecule apart, and are negative where they lie lower. A reaction's top is its highest saddle, or what stands in for one, and its products may lie higher still. Its barrier is that top above the whole molecule's bound state, as it's given. No barrier was searched between that state and the gas or a path's start, so the desorption barrier is taken as the binding's size. A reaction's values are those of the site where its path was followed, and its product may lie lower at another. A table of the fastest reaction's rates takes each method's own fastest at each temperature. But on a layer each reaction's way in from the gas was followed too, and gives the top where it's the harder step. A layer's loss counts from the intact layer, with any co-reactant apart. It's that of one of the better-held molecules, so a weaker one may go sooner, and the last ones later. A method that has no value for it is given r²SCAN+rVV10's in the fates. Those and the uptakes are a freshly dosed layer's, before any co-reactant. A star marks what is bound to the surface, and ·H a molecule or ligand that has taken up a hydrogen.", "rates": {"about": "Rates are by transition-state theory, from each named method's energies on r²SCAN+rVV10's structures, with a value for each temperature. The spread is the range of the methods' logarithms. rev-vdW-DF2 and optB88-vdW are close kin, so their agreement shows little. Gases are ideal, with their translation, rigid rotation, symmetry number and spin. Calculated vibrations are r²SCAN+rVV10's harmonic ones, of the whole molecule and of the surface's light atoms that it engages. A small imaginary one counts as real, and any under 50 cm⁻¹ is raised to that. Vibrations from the clean face are r²SCAN+rVV10's harmonic ones for the same sort of state without the inhibitor, so they leave out any entropy that crowding takes. Estimated vibrations come from a rule of ours, which turns a gas's rigid motions into soft vibrations and is fitted to calculated ones, so their prefactors are only typical ones. On 919 calculated states, most of them outside that fit, it misses the free energy's thermal part by 12% on average (about 13-fold in a rate at 280 °C), and by far more with bulky ligands, so it's shifted to match a like calculated state where there is one. Every site is taken to cover 0.2 nm², to match the calculated one, to ignore its neighbours and to trap each molecule that strikes it while it's empty. Desorption follows from that by detailed balance. “At once” marks a constant over kT/h, about 10¹³ s⁻¹, where this theory fails and no spread is given. A reaction's rate is how fast an unreacted site is converted for good, if that were its only reaction. A product can fall back until its by-product leaves, or until a further step uses it up, which is assumed to take a second. Only the time that a site spends unreacted is counted, unless a reaction's note says otherwise, so a rate can exceed that step's. A reaction with no barrier, whose product lies below the bound molecule, is taken straight from the gas, with no wait as that molecule, so its rate is an upper limit. A layer's group that leaves as a molecule counts as lost only once it's in the gas. An H atom that splits off an arriving molecule on a metal is assumed not to return. The rate includes the wait for a molecule, so it can't exceed the collisions, and methods that all reach that limit may still differ on the barrier. Tunnelling, other conformers and a weakly bound molecule's free gliding are left out, so the spread isn't the whole error. These are single steps on an ideal face, and not rates of growth.", "celsius": [250, 400, 550], "pressures_Pa": {"precursor": 10, "inhibitor": 100, "co-reactant": 100}}, "surfaces": {"Mo(110)": {"is": "bare Mo(110)", "work_function_eV": {"r²SCAN+rVV10": 4.74}}, "H-terminated SiC": {"is": "4H-SiC(0001), with one H on each top Si atom", "note": "It ends on a hexagonally stacked bilayer, which is one of this polytype's two sorts of terrace.", "slab's_band_edges_from_the_vacuum_eV": {"r²SCAN+rVV10": {"highest_filled": -6.14, "lowest_empty": -3.3}, "HSE06-D3(BJ)": {"highest_filled": -6.51, "lowest_empty": -3.08}}}}, "precursor_on_the_clean_surfaces": {"Mo(110)": {"doubts": ["Some of these results are doubtful; see the notes after them."], "whole_molecule": {"held_by": "4 bonds between its Mo and the face's Mo, 4 bonds between its O and the face's Mo and 5 bonds between its Cl and the face's Mo", "shortest_distances_Å": {"its Mo to the face's Mo": 2.39, "its O to the face's Mo": 1.91, "its Cl to the face's Mo": 2.51}, "its_most_stretched_bond": "Mo–Cl, by 27%", "bader_charge_of_the_bound_molecule_e": -2.42, "binding_energy_eV": {"r²SCAN+rVV10": -5.06, "rev-vdW-DF2": -4.54, "optB88-vdW": -4.52, "spread": "0.54 eV (11%)"}, "vibrations": "calculated", "desorption": {"log10_prefactor_per_second_at_400_C": 17.6, "log10_rate_constant_per_second": {"r²SCAN+rVV10": [-30.1, -19.5, -12.7], "rev-vdW-DF2": [-25.1, -15.5, -9.5], "optB88-vdW": [-24.9, -15.4, -9.4], "spread": [5.2, 4.1, 3.3]}}}, "fastest_reaction_by_r²SCAN+rVV10_at_400_C": {"equation": "MoO₂Cl₂ → MoO₂Cl* + Cl*", "doubts": ["Some of these results are doubtful; see the notes after them."], "sort": "scission of its Mo–Cl bond", "bader_charge_of_the_gas's_atoms_at_its_end_e": -2.71, "vibrations": "calculated", "notes_on_the_results": {"doubts": ["No barrier was found on the path to its product, so its rate is an upper limit.", "Its reaction energy is that of a lower form of the product, to which no way was calculated."]}}, "other_reactions": [{"equation": "MoO₂Cl₂ → MoOCl* + O* + Cl*, in which further bonds part too", "doubts": ["Some of these results are doubtful; see the notes after them."], "notes_on_the_results": {"doubts": ["Another proposed path, which might be lower, came to nothing in DFT.", "One of its bonds parts where no saddle was located, so its saddle is that of another stage.", "Bonds other than its own changed too, and the energies include that."]}}], "notes_on_the_results": {"doubts": ["The bound molecule has a bond far longer than in the gas (Mo–Cl, by 27%), so it's only loosely called whole.", "The single point of the bound molecule has a force of 0.18 eV/Å, where the run that made its structure had 0.02. That run had no spin, and the single point has moments."]}}, "H-terminated SiC": {"cell": "0.98 nm², 120 atoms before the gas, 1×1 k-points and 540 eV", "whole_molecule": {"held_by": "no bond or hydrogen bond, going by distances", "shortest_distances_Å": {"its Mo to the face's H": 3.11}, "bader_charge_of_the_bound_molecule_e": -0.02, "binding_energy_eV": {"r²SCAN+rVV10": -0.29, "rev-vdW-DF2": -0.28, "optB88-vdW": -0.39, "HSE06-D3(BJ)": -0.49, "ωB97M-V": -0.36, "spread": "0.21 eV (72%)"}, "vibrations": "calculated", "desorption": {"log10_rate_constant_per_second": {"r²SCAN+rVV10": ["at once", "at once", "at once"], "rev-vdW-DF2": ["at once", "at once", "at once"], "optB88-vdW": ["at once", "at once", "at once"], "HSE06-D3(BJ)": [12.6, "at once", "at once"], "ωB97M-V": ["at once", "at once", "at once"]}}}, "fastest_reaction_by_r²SCAN+rVV10_at_400_C": {"equation": "Si–H* + MoO₂Cl₂ → Si–(MoO₂Cl₂·H)*", "doubts": ["Some of these results are doubtful; see the notes after them."], "sort": "addition of the face's Si–H to its oxo ligand", "lengths_at_its_top_Å": {"Si–H, parting": 1.7, "H–Mo, forming": 1.89, "O–Si, forming": 2.13}, "bader_charge_of_the_gas's_atoms_at_its_end_e": -0.67, "reaction_energy_eV": {"r²SCAN+rVV10": -0.76, "rev-vdW-DF2": -0.61, "optB88-vdW": -0.74, "HSE06-D3(BJ)": -1.04, "ωB97M-V": -0.9, "spread": "0.43 eV (57%)"}, "vibrations": "calculated", "log10_prefactor_per_second_at_400_C": 11.6, "notes_on_the_results": {"doubts": ["By r²SCAN+rVV10 at 400 °C its product mostly falls back, so its rate rests on the assumed further step, and would be higher if that is quicker."]}}, "other_reactions": [{"equation": "Si–H* + MoO₂Cl₂ → Si–Cl* + MoHO₂Cl", "r²SCAN+rVV10": {"reaction_energy_with_the_by_product_in_the_gas_eV": 0.41}}, {"equation": "Si–H* + MoO₂Cl₂ → Si–MoO₂Cl* + HCl", "doubts": ["Some of these results are doubtful; see the notes after them."], "r²SCAN+rVV10": {"reaction_energy_with_the_by_product_in_the_gas_eV": 1.31}, "notes_on_the_results": {"doubts": ["Another proposed path, which might be lower, came to nothing in DFT."]}}]}}, "inhibitor_on_the_clean_surfaces": {"Mo(110)": {"whole_molecule": {"held_by": "2 bonds between its S and the face's Mo", "shortest_distances_Å": {"its S to the face's Mo": 2.42}, "bader_charge_of_the_bound_molecule_e": -0.24, "binding_energy_eV": {"r²SCAN+rVV10": -2.05, "rev-vdW-DF2": -1.85, "optB88-vdW": -1.84, "spread": "0.21 eV (10%)"}, "vibrations": "calculated", "desorption": {"log10_prefactor_per_second_at_400_C": 17.8, "log10_rate_constant_per_second": {"r²SCAN+rVV10": [-0.9, 3.3, 5.9], "rev-vdW-DF2": [1.0, 4.8, 7.1], "optB88-vdW": [1.1, 4.9, 7.2], "spread": [2.0, 1.6, 1.3]}}}, "fastest_reaction_by_r²SCAN+rVV10_at_400_C": {"equation": "BuSH → C₄H₉S* + H*", "sort": "a reaction in which its S–H bond parts", "lengths_at_its_top_Å": {"S–H, parting": 1.41}, "bader_charge_of_the_gas's_atoms_at_its_end_e": -1.1, "vibrations": "calculated and estimated", "log10_prefactor_per_second_at_400_C": 12.4}, "other_reactions": [{"equation": "BuSH → SBu* + H*, by S–H scission"}, {"equation": "BuSH → C₄H₉S* + H*, by C–H scission"}]}, "H-terminated SiC": {"cell": "0.98 nm², 120 atoms before the gas, 1×1 k-points and 510 eV", "whole_molecule": {"held_by": "no bond or hydrogen bond, going by distances", "shortest_distances_Å": {"its H to the face's H": 2.28}, "bader_charge_of_the_bound_molecule_e": -0.01, "binding_energy_eV": {"r²SCAN+rVV10": -0.37, "rev-vdW-DF2": -0.37, "optB88-vdW": -0.51, "HSE06-D3(BJ)": -0.5, "ωB97M-V": -0.46, "spread": "0.14 eV (38%)"}, "vibrations": "calculated", "desorption": {"log10_rate_constant_per_second": {"r²SCAN+rVV10": ["at once", "at once", "at once"], "rev-vdW-DF2": ["at once", "at once", "at once"], "optB88-vdW": [12.6, "at once", "at once"], "HSE06-D3(BJ)": [12.7, "at once", "at once"], "ωB97M-V": [13.0, "at once", "at once"]}}}, "fastest_reaction_by_r²SCAN+rVV10_at_400_C": {"equation": "Si–H* + BuSH → Si–SBu* + H₂", "sort": "coupling of its S–H with the face's Si–H, which frees H₂", "lengths_at_its_top_Å": {"Si–H, parting": 1.77, "S–H, parting": 1.51, "H–H, forming": 1.11, "S–Si, forming": 2.54}, "reaction_energy_with_the_by_product_in_the_gas_eV": {"r²SCAN+rVV10": -0.49, "rev-vdW-DF2": -0.49, "optB88-vdW": -0.58, "HSE06-D3(BJ)": -0.61, "ωB97M-V": -0.53, "spread": "0.12 eV (24%)"}, "desorption_barrier_of_the_by_product_eV": {"r²SCAN+rVV10": 0.04, "rev-vdW-DF2": 0.05, "optB88-vdW": 0.07, "HSE06-D3(BJ)": 0.06, "ωB97M-V": 0.06, "spread": "0.03 eV"}, "vibrations": "calculated", "log10_prefactor_per_second_at_400_C": 11.8}}}, "inhibitor_layers": {"Mo(110)": {"form": "a layer of C₄H₉S from BuSH, held by S–Mo bonds (BuSH → C₄H₉S* + ½ H₂)", "molecules_in_the_cell": 9, "molecules_per_nm2": 5.9, "height_Å": 7.8, "bonds_to_the_face": {"S–Mo": {"for_each_molecule": 3.0, "mean_Å": 2.52}}, "share_of_the_face_hidden_from_above": 1.0, "widest_opening_from_above_Å": 0.0, "widest_opening_with_one_missing_Å": 0.5, "energy_of_adding_the_first_eV": {"r²SCAN+rVV10": -3.02, "rev-vdW-DF2": -2.81, "optB88-vdW": -2.8, "spread": "0.22 eV (7%)"}, "loss_by_heat": {"equation": "C₄H₉S* → C₄H₉* + S*", "doubts": ["Some of these results are doubtful; see the notes after them."], "vibrations": "calculated and estimated", "notes_on_the_results": {"doubts": ["By r²SCAN+rVV10 at 400 °C its product mostly falls back, so its rate of crossing is an upper limit on its decomposing by this path.", "In C₄H₉S* → C₄H₉* + S* nothing was followed to the gas. Its products were reached by no joined path, and may still lie far above their lowest places. So the molecule may decompose nearly as fast as it crosses that top.", "Its reaction energy is that of a lower form of the product, to which no way was calculated.", "The layer is crowded, in that its weakest molecule gains 0.7 eV less than a lone one in r²SCAN+rVV10. Any one molecule's loss can relieve that, so a fast loss may only thin the layer."]}}, "loss_by_H₂": {"equation": "C₄H₉S* + H₂ → BuSH + H*", "doubts": ["Some of these results are doubtful; see the notes after them."], "reaction_energy_with_the_by_product_in_the_gas_eV": {"r²SCAN+rVV10": 1.88, "rev-vdW-DF2": 1.78, "optB88-vdW": 2.0, "spread": "0.22 eV (12%)"}, "vibrations": "calculated", "log10_rate_per_molecule_per_second": {"r²SCAN+rVV10": [-10.2, -4.6, -2.1], "rev-vdW-DF2": [-7.8, -3.8, -1.6], "optB88-vdW": [-9.7, -5.4, -2.9], "spread": [2.4, 1.6, 1.3]}, "notes_on_the_results": {"doubts": ["Its saddle is that of one stage of the reaction, and wasn't joined to the reactants and the product, so a higher one may lie on the way.", "The saddle relaxes back to a split H₂, whose energy is known only in r²SCAN+rVV10. The other methods' rates shift that by their median difference in 35 like losses on this face.", "This is of H₂'s binding. No bound state of the whole molecule was found.", "The layer is crowded, in that its weakest molecule gains 0.7 eV less than a lone one in r²SCAN+rVV10. Any one molecule's loss can relieve that, so a fast loss may only thin the layer."]}}}, "H-terminated SiC": {"no_layer": "No layer was built, since by r²SCAN+rVV10 the whole molecule leaves within a second even at 100 °C, and no reaction that was found would leave a lasting product within an hour at 1 kPa and up to 400 °C."}}, "precursor_on_a_layer_with_one_molecule_missing": {"Mo(110)": {"note": "These take the layer as given, though r²SCAN+rVV10 doesn't show it to stay at 250 or 400 or 550 °C.", "cell": "1.54 nm², with 200 atoms in the slab and its layer, 2×2 k-points and a cutoff of 540 eV", "doubts": ["Some of these results are doubtful; see the notes after them."], "not_searched": ["The products of scission of its Mo–Cl bond didn't keep their bonds as DFT relaxed them."], "whole_molecule": {"held_by": "the charge that it has traded with the surface, with no bond or hydrogen bond, going by distances", "shortest_distances_Å": {"its Mo to an inhibitor's H": 3.21}, "height_of_its_Mo_above_the_undisturbed_layer's_highest_heavy_atom_Å": 1.0, "bader_charge_of_the_bound_molecule_e": -0.6, "binding_energy_eV": {"r²SCAN+rVV10": -1.08, "rev-vdW-DF2": -0.75, "optB88-vdW": -0.92, "spread": "0.33 eV (31%)"}, "vibrations": "estimated", "desorption": {"log10_prefactor_per_second_at_400_C": 16.4, "log10_rate_constant_per_second": {"r²SCAN+rVV10": [7.4, 9.4, 10.7], "rev-vdW-DF2": [10.6, 11.9, 12.7], "optB88-vdW": [8.9, 10.6, 11.6], "spread": [3.2, 2.5, 2.0]}}}, "notes_on_the_results": {"doubts": ["The whole precursor binds more strongly once it has entered between the inhibitors, which is listed as a reaction.", "The bound precursor is partly or wholly an ion, with no bond to the face or the layer. Such ions repel, so this binding holds only for about one to a cell, and doesn't show that they would fill the sites. No hybrid checked that transfer of charge, which semilocal functionals tend to overstate."]}}}, "comparison": {"about": "These are calculated steps on ideal slabs, and no forecast of whether or where a film grows, even where the methods agree. A rule that we built on such steps called 22 of 50 published cases of selective deposition rightly (44%), where always saying “no selectivity” gets 25. What follows comes from the same states as the rates above. The precursor's uptake is how often an empty site gains it for at least a second. Where the bound molecule stays that long, every collision is assumed to count, less any that a calculated saddle before that state turns back. Otherwise it's the collisions times the chance of its likeliest reaction that leaves its central atom there. It has a range where a product can fall back or carry that atom off, or where the whole molecule, if it ignored its neighbours, would fill most sites but leaves within a second, as the further step that uses that state up takes a second or no time. Where r²SCAN+rVV10 has a by-product leave within that second, its calculated exit is the further step, and gives no range. By our own criterion the inhibitor stays where a lone molecule takes the layer's form within 100 s at 100 Pa, and then can't return to the gas within a second. A form that loses an H to a metal, or an acidic one to a bare metallic nitride's N or a metal's adsorbed O (whose hop to the metal is assumed), stays instead unless it's over 0.2 eV uphill in free energy, with that H adsorbed or gone as H₂ at 0.1 Pa, and always where we lack the H's energy. The layer is then taken to be complete, unless heat removes one of its molecules, or takes one over the top of a scission on a metal (other than a β hydrogen's), within a second, which may only thin it, and the precursor then has no rate. Nor has it where a form that wouldn't last crosses such a top, or loses one of two fragments other than H, sooner than it returns to the gas. Otherwise, where no form stays the surface is taken to be clean, though a few molecules may still break there, and where only another form does, whose layer wasn't calculated, the precursor has no rate. A layer is full by our own cut-off on what a further molecule gains, and a missing molecule's site is as it was before the inhibitor came. Further bonds, cross-links and reactions of a molecule's leftover ligands are left out, and only a few sorts of loss were searched. A form that has given off a by-product is assumed not to return, though on a hydroxylated oxide it might, by taking a neighbouring OH's proton.", "the_inhibitor's_fate": {"Mo(110)": {"r²SCAN+rVV10": ["thins or decomposes", "thins or decomposes", "thins or decomposes"], "rev-vdW-DF2": ["thins or decomposes", "thins or decomposes", "thins or decomposes"], "optB88-vdW": ["thins or decomposes", "thins or decomposes", "thins or decomposes"]}, "H-terminated SiC": {"r²SCAN+rVV10": ["reacts too slowly to stay", "reacts too slowly to stay", "reacts too slowly to stay"], "rev-vdW-DF2": ["reacts too slowly to stay", "reacts too slowly to stay", "reacts too slowly to stay"], "optB88-vdW": ["reacts too slowly to stay", "reacts too slowly to stay", "reacts too slowly to stay"], "HSE06-D3(BJ)": ["reacts too slowly to stay", "reacts too slowly to stay", "reacts too slowly to stay"], "ωB97M-V": ["reacts too slowly to stay", "reacts too slowly to stay", "reacts too slowly to stay"]}}, "log10_of_the_precursor's_uptake_on_Mo(110)_over_that_on_H-terminated SiC": {"without the inhibitor": {"r²SCAN+rVV10": [13.3, "11.3 to 12.4", "10.1 to 13.2"], "rev-vdW-DF2": [13.7, "11.6 to 13.5", "10.3 to 14.1"], "optB88-vdW": [12.9, "11.0 to 12.5", "9.8 to 13.3"], "spread": [0.8, 1.1, 0.9]}}, "at_400_C": {"without the inhibitor": "By r²SCAN+rVV10, on Mo(110) the precursor binds by 5.1 eV and stays, and is assumed to be taken up at every collision, which is an upper limit, as any barrier on its way in is left out. On Mo(110) its bound state already has a bond far longer than in the gas, and so is partly reacted. On H-terminated SiC the precursor is taken up by reacting (Si–H* + MoO₂Cl₂ → Si–(MoO₂Cl₂·H)*), at about 10^-8 s⁻¹, or at about 10^-7 s⁻¹ if that product, which can fall back, is used up at once. Its calculated uptake is at least tenfold faster on Mo(110) by all 3 methods."}}, "run_times": {"about": "Measured hours of all the calculations that this pair draws on, most of which other records share. A card is a GPU.", "programs": ["dft", "dft", "PET-MAD-S 1.6.0", "dft-python", "simple-dftd3 1.7"], "r²SCAN+rVV10": {"core_hours": 1899.82}, "rev-vdW-DF2": {"core_hours": 258.15}, "optB88-vdW": {"core_hours": 297.19}, "HSE06-D3(BJ)": {"core_hours": 19.84}, "ωB97M-V": {"core_hours": 120.52}, "searches, and other runs": {"core_hours": 685.42, "card_hours": 0.2}}}